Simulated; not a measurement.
{"formula": "PbBeSi2O6", "space_group": "C2/c", "property": "orbital make-up of the electronic states", "method": {"name": "r²SCAN, with Löwdin's projections of the states", "program": "our DFT code", "known_error": "In our tests on 61 crystals, our DFT code and VASP agreed within 0.05 eV on a centre and 1 point on a share nine times in ten, but another choice of orbitals often changes a share by 10 to 60% of itself, and typically moves a centre by 0.1 eV, or by 0.3 for an early metal's d and 0.7 for a metal's p."}, "notes": ["Our DFT code projects the states on free atoms' orbitals, made orthogonal by Löwdin's method, and our own script averages over energy, so counts and shares are approximate.", "A shell's centre is the mean energy of the middle 80% of its filled states, over all its element's atoms, and its marks are the means around their 10% and 90% points. Its count includes its share of the bonds, so a formally empty shell has one too.", "What a shell has below the lowest energy that is counted, as in the 2s bands of N, O and F, is left out, so its count can be short.", "Energies are from the valence-band top, and states are counted down to −12 eV, or −17 for Pb 6s. A shell may have gaps between its marks, so its centre is a mean and needn't be a level. Weight in a distant band can pull a mark far out, and the centre too.", "The shares of the highest filled and the lowest empty state are means over any states that are degenerate with them. Those within 0.3 eV can differ, since a flatter band nearby can outweigh that state.", "The rest of the states lies in shells that aren't named, such as most elements' outer s, or in no orbital, as between the atoms.", "These states are calculated without spin–orbit coupling, which would split Pb 6p.", "The remaining notes are on the crystal's structure and ground state.", "The gap in r²SCAN is typically 20 to 30% too narrow, by our tests.", "With spin–orbit coupling a gap in r²SCAN is usually too narrow, so it needn't be nearer the real one than the gap without."], "structure": {"cell": {"a": 9.525, "b": 10.564, "c": 5.356, "beta": 111.39}, "sites": [["Pb", "4e", 0, 0.1744, 0.25], ["Be", "4e", 0, 0.728, 0.25], ["Si", "8f", 0.226, 0.4136, 0.1374], ["O", "8f", 0.0621, 0.3468, 0.0345], ["O", "8f", 0.1397, 0.1869, 0.7361], ["O", "8f", 0.2474, 0.4859, 0.883]], "relaxed_in": "r²SCAN", "starting_structure": "a calculated one from the Alexandria database"}, "values": {"filled_shells": {"Pb 6s": {"electrons_per_atom": 1.8, "centre_eV": -5.02, "lower_mark_eV": -7.4, "upper_mark_eV": -0.2}, "Pb 6p": {"electrons_per_atom": 0.8, "centre_eV": -2.85, "lower_mark_eV": -5.2, "upper_mark_eV": -0.7}, "Si 3p": {"electrons_per_atom": 0.9, "centre_eV": -4.96, "lower_mark_eV": -7.5, "upper_mark_eV": -2.3}, "O 2p": {"electrons_per_atom": 5.1, "centre_eV": -3.03, "lower_mark_eV": -6.8, "upper_mark_eV": -0.8}}, "shares_within_0.3_eV_of_the_valence_band_top_percent": {"O 2p": 78, "Pb 6s": 14, "Pb 6p": 3, "Si 3p": 1, "the rest": 3}, "shares_within_0.3_eV_of_the_conduction_band_bottom_percent": {"Pb 6p": 75, "O 2p": 12, "Si 3p": 1, "the rest": 11}, "shares_of_the_highest_filled_state_percent": {"O 2p": 81, "Pb 6s": 13, "Pb 6p": 3, "Si 3p": 1, "the rest": 2}, "shares_of_the_lowest_empty_state_percent": {"Pb 6p": 74, "O 2p": 12, "Si 3p": 2, "the rest": 13}}, "ground_state": {"method": "r²SCAN", "program": "our DFT code", "energy_above_hull_meV_per_atom": 57, "magnetic_order": "none"}, "run_times": {"this_property": ["Our DFT code, r²SCAN single point with density of states (20 atoms, 80 k-points, 704-point k-mesh for the density of states): 38 s on 16 vCPUs (Intel Xeon)."]}}